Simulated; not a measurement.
{"formula": "La2CoNiSi4", "space_group": "Amm2", "property": "orbital make-up of the electronic states", "method": {"name": "r²SCAN, with Löwdin's projections of the states", "program": "our DFT code", "known_error": "In our tests on 61 crystals, our DFT code and VASP agreed within 0.05 eV on a centre and 1 point on a share nine times in ten, but another choice of orbitals often changes a share by 10 to 60% of itself, and typically moves a centre by 0.1 eV, or by 0.3 for an early metal's d and 0.7 for a metal's p."}, "notes": ["Our DFT code projects the states on free atoms' orbitals, made orthogonal by Löwdin's method, and our own script averages over energy, so counts and shares are approximate.", "A shell's centre is the mean energy of the middle 80% of its filled states, over all its element's atoms, and its marks are the means around their 10% and 90% points. Its count includes its share of the bonds, so a formally empty shell has one too.", "Energies are from the Fermi level, and states are counted down to −12 eV, or −17 for La 5d and Si 3p. A shell may have gaps between its marks, so its centre is a mean and needn't be a level. Weight in a distant band can pull a mark far out, and the centre too.", "Densities of states are of both spins, and are converged to about 5%, except beside narrow peaks and in dips. Those at the Fermi level are averaged over about 0.1 eV, so beside a steep edge they take in its tail.", "The rest of the states lies in shells that aren't named, such as most elements' outer s, or in no orbital, as between the atoms. Most metals' empty p shells aren't projected on, so their neighbours' counts and shares take in part of that weight.", "The d shell of La is wide enough to take in part of the neighbours' states, so its weight in the filled states and at the Fermi level can be too high.", "The f shell of La is empty in the free atom, so its count is mixed in from other states, and its weight in the filled states and at the Fermi level depends much on the projection.", "The remaining notes are on the crystal's structure and ground state.", "r²SCAN puts the magnetic metals Cr, Fe and Co too low in energy beside many of their compounds, so one that has been made can seem unstable, most of all where that element is among its competing phases."], "caution": "The crystal's structure or ground state is in some doubt; see the notes after the results.", "structure": {"cell": {"a": 4.093, "b": 4.234, "c": 16.591}, "sites": [["La", "2a", 0, 0, 0], ["La", "2b", 0.5, 0, 0.2163], ["Co", "2a", 0, 0, 0.7903], ["Ni", "2b", 0.5, 0, 0.4267], ["Si", "2a", 0, 0, 0.3573], ["Si", "2a", 0, 0, 0.6512], ["Si", "2b", 0.5, 0, 0.567], ["Si", "2b", 0.5, 0, 0.857]], "relaxed_in": "r²SCAN", "starting_structure": "a calculated one from the Open Quantum Materials Database"}, "values": {"filled_shells": {"La 5d": {"electrons_per_atom": 2.4, "centre_eV": -2.78, "lower_mark_eV": -8.1, "upper_mark_eV": -0.4}, "La 4f": {"electrons_per_atom": 0.2, "centre_eV": -1.9, "lower_mark_eV": -5.6, "upper_mark_eV": -0.3}, "Co 3d": {"electrons_per_atom": 8.0, "centre_eV": -1.62, "lower_mark_eV": -3.3, "upper_mark_eV": -0.6}, "Ni 3d": {"electrons_per_atom": 8.9, "centre_eV": -2.29, "lower_mark_eV": -3.6, "upper_mark_eV": -1.2}, "Si 3p": {"electrons_per_atom": 2.9, "centre_eV": -3.21, "lower_mark_eV": -8.2, "upper_mark_eV": -0.8}}, "states_at_the_fermi_level_per_eV_per_atom": 0.44, "mean_states_per_eV_per_atom_in_ranges_from_the_fermi_level": {"−1.5 to 0 eV": 0.8, "−0.3 to 0 eV": 0.45, "0 to 0.3 eV": 0.46, "0 to 1.5 eV": 0.36}, "shares_at_the_fermi_level_percent": {"La 5d": 27, "Si 3p": 25, "Co 3d": 22, "Ni 3d": 11, "La 4f": 4, "the rest": 10}, "states_at_the_fermi_level_per_eV_per_atom_of_its_element": {"La 5d": 0.48, "La 4f": 0.072, "Co 3d": 0.77, "Ni 3d": 0.38, "Si 3p": 0.22}}, "ground_state": {"method": "r²SCAN", "program": "our DFT code", "energy_above_hull_meV_per_atom": 18, "magnetic_order": "antiferromagnetic", "kind_of_order_is_decided_in_this_method": false}, "notes_on_the_results": {"notes": ["Within 1.5 eV of the Fermi level the density of states, per eV and atom and averaged over about 0.1 eV, is highest (1.25) at the lower end of that range. Within 1.5 eV of the Fermi level it is lowest (0.24) at +0.75 eV.", "The remaining notes are on the crystal's structure and ground state.", "The magnetic order is undecided, since the lowest states are too close to rank with confidence. Only some starts reach its moments, and DFT often gives such a metal moments that the real one lacks, so this one's may not be real."]}, "run_times": {"this_property": ["Our DFT code, r²SCAN single point with density of states (16 atoms, 180 k-points, 1,152-point k-mesh for the density of states, spin-polarised): 4.8 min on 16 vCPUs (AMD EPYC)."]}}